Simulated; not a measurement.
{"material": "amorphous B₄₀Si₂₄Al₂₃Ti₁₃ oxide", "family": "silicate glasses and oxynitrides", "design": {"base": "B", "second": "Al", "second_percent": 23, "third": "Si", "third_percent": 24, "fourth": "Ti", "fourth_percent": 13, "nitrogen": 0}, "nominal_atomic_percent": {"Al": 8.57, "B": 14.9, "O": 62.76, "Si": 8.94, "Ti": 4.84}, "method": "One cell of this glass, which learned potentials quenched from the melt and DFT then relaxed. One cell's values scatter about the glass's. Springs kept the hot anions from pairing. So fast a quench leaves more disorder than a real glass has, and the composition may really crystallise or unmix. VASP then calculated the cells in r²SCAN+rVV10 at one k-point, without spin. A cell counts as relaxed if no force is over 0.15 eV/Å. A learned potential proposes how the ions follow a strain or a field, and directions in which it slides are pinned. That can leave one cell's modulus a fifth too high. The moduli are Voigt's averages, an upper bound. Neighbours are counted within 1.32 times the cation's usual distance to its three nearest anions, and their means are over the cations. The mean bond length averages each kind of bond's median. The formation energy is from the elements' crystals and molecules, whose runs had their own cutoff and k-meshes, with no correction. The electrons' responses are plain r²SCAN's. The spectrum is of independent electrons on a finer mesh, with the empty bands raised by HSE06's shift. Tauc's line is fitted where α is 30,000 to 100,000 per cm, and no gap is given where it ends well below the cells' lowest transitions. The index is at 633 nm, from ε∞ in a finite field, with that spectrum's dispersion.", "check_against_measurements": {"summary": "Against measurements on dense films and bulk glasses of oxides and oxynitrides, this method's mean error, and its root-mean-square error in a change, were: density 1% low and 5% (45 cases); Young's modulus 18% low and 21% (29 cases); index 1% high and 3% (34 cases); dielectric constant κ 3% low and 37% (76 cases); Tauc gap 13% low and 23% (31 cases, and 1 with no value). Over amorphous materials of all sorts, they were 1% high and 2% for 50 bond lengths, and 1% high and 13% for 53 coordination numbers. No formation energy or thermal conductivity was compared.", "properties": {"density": {"bar": "met", "least_change_taken_as_resolved": "12%"}, "Young's modulus": {"bar": "missed, with an error in a change of 21% (23% among films), against a bar of 11% and 64% for predicting no change", "least_change_taken_as_resolved": "26%"}, "refractive index": {"bar": "missed, with an error in a change of 4.1% among films, against a bar of 3.5% and 19% for predicting no change", "least_change_taken_as_resolved": "7%"}, "dielectric constant κ": {"bar": "missed, with an error in a change of 37% (45% among films), against a bar of 15% and 90% for predicting no change", "least_change_taken_as_resolved": "57%"}, "Tauc gap": {"bar": "missed, with an error in a change of 23%, against a bar of 9% and 39% for predicting no change", "least_change_taken_as_resolved": "26%"}, "mean bond length": {"bar": "missed, with an error in a change of 2.7% among films, against a bar of 2% and 22% for predicting no change", "least_change_taken_as_resolved": "4%"}, "mean coordination number": {"bar": "missed, with an error in a change of 13% (15% among films), against a bar of 10% and 69% for predicting no change", "least_change_taken_as_resolved": "17%"}}}, "atoms_in_the_cell": {"Al": 8, "B": 16, "O": 64, "Si": 9, "Ti": 5}, "density_g_per_cm3": 2.477, "youngs_modulus_gpa": 67.032, "mean_coordination": 3.763, "mean_bond_length_angstrom": 1.608, "formation_energy_ev_per_atom": -2.85, "static_dielectric_constant": 6.13, "refractive_index": 1.629, "tauc_gap_ev": 4.88, "bulk_modulus_gpa": 39.769, "shear_modulus_gpa": 27.493, "electronic_dielectric_constant": 2.598, "hse06_gap_between_levels_at_gamma_ev": 4.705, "failures": [], "structure_from_the_learned_potential": {"cubic_cell_side_angstrom": 10.862, "positions_angstrom": {"Al": [[1.517, 4.475, 6.703], [0.354, 4.322, 9.522], [4.513, 8.417, 9.216], [1.24, 10.022, 5.35], [6.779, 7.588, 0.227], [9.907, 2.103, 2.39], [9.81, 10.4, 8.073], [5.972, 3.188, 9.922]], "B": [[2.248, 5.422, 0.659], [3.54, 6.929, 4.179], [10.353, 5.988, 7.088], [9.248, 5.958, 9.322], [4.268, 3.917, 0.84], [6.556, 7.56, 6.489], [10.596, 1.473, 4.942], [5.453, 7.433, 2.502], [8.355, 5.101, 3.011], [4.614, 1.487, 0.454], [8.762, 5.674, 0.816], [7.344, 9.848, 6.92], [3.93, 8.413, 0.889], [1.713, 5.854, 2.819], [3.756, 10.545, 1.951], [0.03, 8.262, 6.609]], "O": [[5.009, 2.832, 3.307], [1.143, 3.423, 8.135], [7.501, 4.093, 3.224], [7.499, 6.096, 0.692], [1.109, 4.644, 3.032], [9.298, 0.281, 10.653], [10.556, 9.592, 6.577], [9.907, 3.248, 9.854], [2.292, 6.478, 3.88], [2.877, 10.191, 5.952], [9.856, 0.372, 2.822], [2.429, 5.852, 7.194], [7.96, 8.813, 0.082], [1.717, 6.345, 1.547], [4.886, 1.715, 9.844], [0.88, 0.901, 5.232], [1.334, 0.058, 1.661], [1.602, 1.643, 10.008], [5.836, 1.468, 1.152], [7.245, 10.315, 5.67], [7.265, 1.131, 3.447], [1.354, 8.078, 6.246], [7.298, 2.07, 9.499], [10.685, 2.633, 4.012], [10.32, 9.157, 1.245], [8.498, 6.234, 3.793], [8.053, 6.144, 8.783], [10.772, 0.984, 8.115], [5.022, 0.449, 7.36], [3.767, 7.397, 5.417], [3.62, 9.183, 1.971], [1.633, 4.929, 10.452], [8.675, 8.995, 3.883], [6.73, 7.813, 2.673], [5.939, 4.503, 8.821], [3.531, 5.032, 1.016], [3.74, 0.358, 0.73], [9.362, 1.108, 5.334], [0.385, 2.514, 1.368], [10.798, 5.114, 6.232], [5.136, 7.65, 1.137], [3.576, 8.159, 7.839], [2.587, 1.341, 7.612], [10.041, 9.17, 9.314], [3.963, 1.661, 5.36], [10.341, 5.642, 8.487], [3.668, 2.66, 0.8], [7.947, 10.618, 7.926], [4.586, 6.835, 3.302], [2.415, 2.323, 3.164], [6.107, 6.407, 7.063], [5.612, 3.961, 0.61], [8.479, 2.438, 1.4], [6.826, 8.633, 7.31], [9.986, 7.292, 6.862], [3.406, 8.369, 10.557], [5.518, 9.847, 9.568], [9.242, 5.06, 1.918], [5.813, 7.16, 9.57], [3.985, 0.302, 3.131], [9.65, 5.834, 10.606], [6.791, 7.597, 5.182], [0.731, 9.435, 3.759], [2.011, 3.596, 5.34]], "Si": [[3.88, 1.791, 3.774], [2.804, 7.338, 6.729], [0.145, 10.081, 2.411], [9.41, 9.492, 10.777], [3.58, 0.631, 6.548], [7.782, 7.669, 3.931], [1.377, 3.339, 3.924], [6.432, 5.983, 8.58], [1.276, 1.754, 8.428]], "Ti": [[6.627, 2.528, 2.475], [8.846, 2.003, 10.503], [6.021, 0.472, 8.838], [1.852, 1.633, 0.928], [8.326, 10.83, 4.299]]}}, "structure_relaxed_by_dft": {"cubic_cell_side_angstrom": 10.849, "positions_angstrom": {"Al": [[1.521, 4.463, 6.698], [0.338, 4.334, 9.514], [4.503, 8.411, 9.224], [1.238, 10.01, 5.351], [6.773, 7.582, 0.245], [9.898, 2.1, 2.375], [9.793, 10.392, 8.053], [5.956, 3.182, 9.908]], "B": [[2.236, 5.424, 0.66], [3.535, 6.931, 4.18], [10.336, 5.977, 7.049], [9.24, 5.973, 9.294], [4.26, 3.911, 0.854], [6.529, 7.568, 6.483], [10.579, 1.469, 4.934], [5.456, 7.421, 2.506], [8.369, 5.081, 3.015], [4.606, 1.474, 0.452], [8.767, 5.668, 0.81], [7.318, 9.858, 6.908], [3.898, 8.399, 0.898], [1.703, 5.861, 2.82], [3.733, 10.522, 1.957], [0.014, 8.257, 6.586]], "O": [[5.009, 2.828, 3.286], [1.13, 3.422, 8.133], [7.518, 4.066, 3.222], [7.499, 6.083, 0.687], [1.126, 4.635, 3.026], [9.286, 0.274, 10.656], [10.525, 9.59, 6.555], [9.891, 3.247, 9.853], [2.285, 6.485, 3.88], [2.877, 10.181, 5.945], [9.85, 0.372, 2.812], [2.418, 5.851, 7.186], [7.956, 8.802, 0.093], [1.702, 6.353, 1.545], [4.863, 1.717, 9.824], [0.879, 0.899, 5.226], [1.344, 0.052, 1.663], [1.614, 1.63, 10.0], [5.841, 1.455, 1.131], [7.232, 10.32, 5.655], [7.256, 1.114, 3.415], [1.351, 8.088, 6.256], [7.277, 2.057, 9.488], [10.669, 2.626, 3.994], [10.325, 9.137, 1.238], [8.515, 6.211, 3.805], [8.042, 6.169, 8.758], [10.766, 0.978, 8.108], [5.017, 0.418, 7.365], [3.764, 7.403, 5.419], [3.575, 9.162, 1.984], [1.631, 4.926, 10.434], [8.691, 8.978, 3.866], [6.745, 7.772, 2.673], [5.946, 4.506, 8.826], [3.517, 5.023, 1.03], [3.739, 0.343, 0.734], [9.343, 1.098, 5.313], [0.389, 2.521, 1.363], [10.794, 5.097, 6.204], [5.14, 7.68, 1.147], [3.571, 8.162, 7.845], [2.593, 1.351, 7.601], [10.031, 9.16, 9.293], [3.979, 1.66, 5.358], [10.326, 5.641, 8.454], [3.662, 2.651, 0.806], [7.942, 10.612, 7.916], [4.581, 6.829, 3.3], [2.414, 2.308, 3.159], [6.07, 6.418, 7.062], [5.608, 3.952, 0.618], [8.468, 2.428, 1.388], [6.77, 8.654, 7.301], [9.96, 7.28, 6.814], [3.379, 8.336, 10.552], [5.506, 9.838, 9.603], [9.25, 5.055, 1.912], [5.807, 7.162, 9.576], [3.988, 0.298, 3.132], [9.651, 5.833, 10.578], [6.811, 7.591, 5.183], [0.734, 9.42, 3.762], [2.005, 3.574, 5.342]], "Si": [[3.884, 1.787, 3.77], [2.799, 7.342, 6.732], [0.151, 10.062, 2.409], [9.408, 9.472, 10.763], [3.585, 0.63, 6.543], [7.8, 7.647, 3.93], [1.375, 3.329, 3.919], [6.423, 5.991, 8.574], [1.279, 1.758, 8.422]], "Ti": [[6.626, 2.522, 2.453], [8.827, 1.994, 10.482], [6.007, 0.468, 8.853], [1.853, 1.63, 0.93], [8.311, 10.807, 4.279]]}}, "run_times": ["melt and quench on the learned potential PET-MAD-S 1.6 (with VASP's single points, to correct its pressure), 6 runs (102 atoms): 3,204 to 7,230 s each on 4 vCPUs (AMD EPYC, Intel Xeon).", "r²SCAN+rVV10 relaxation in VASP, 6 runs (102 atoms): 280 to 1,115 s each on 16 vCPUs (AMD EPYC, Intel Xeon).", "r²SCAN response to a field in VASP, 4 runs (102 atoms): 930 to 2,003 s each on 16 vCPUs (AMD EPYC, Intel Xeon).", "r²SCAN response to a field in VASP (again, by damped steps, as the Born charges had missed their sum rule), 3 runs (102 atoms): 2,031 to 2,158 s each on 16 vCPUs (AMD EPYC).", "r²SCAN+rVV10 force constants in VASP, 4 runs (102 atoms): 537 to 1,519 s each on 16 vCPUs (AMD EPYC, Intel Xeon).", "r²SCAN+rVV10 elastic constants in VASP, 6 runs (102 atoms): 809 to 1,498 s each on 16 vCPUs (AMD EPYC, Intel Xeon).", "HSE06 levels in VASP, 4 runs (102 atoms): 184 to 248 s each on 16 vCPUs (AMD EPYC, Intel Xeon).", "r²SCAN optical spectrum in VASP, 4 runs (102 atoms): 526 to 724 s each on 16 vCPUs (AMD EPYC, Intel Xeon)."]}